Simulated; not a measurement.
{"formula": "K4Y3ThS8", "space_group": "R-3m", "property": "electric field gradients and quadrupole couplings", "method": {"name": "r²SCAN+rVV10", "program": "dft", "known_error": "In our tests on 74 crystals, 83 quadrupole couplings of various elements lay typically 10% from the measured ones, and within 25% four times in five, though small ones can be far off."}, "notes": ["The gradients are for atoms at rest. Vzz is the tensor's principal value of largest size. A coupling is the size of eQVzz/h, for the isotope's tabulated quadrupole moment Q (Stone, IAEA, INDC(NDS)-0833, 2021). A site's number counts its element's sites in the structure's order.", "Spin–orbit coupling is left out, which can move the gradients at and beside Th. In our tests it moved some heavy elements' by next to nothing, and Bi's in Bi₂Se₃ by over half.", "We haven't compared a gradient at Th with measurement, so the known error doesn't cover it."], "caution": "Some of these results are doubtful; see the notes after them.", "values": {"sites": {"K1": {"Vzz_1e21_V_per_m2": -1.8, "asymmetry": 0.0, "Vzz_axis": "along c", "isotope": "39K", "quadrupole_coupling_size_MHz": 2.63, "highest_NQR_line_MHz": 1.31}, "K2": {"Vzz_1e21_V_per_m2": -1.68, "asymmetry": 0.04, "Vzz_axis": "along c", "isotope": "39K", "quadrupole_coupling_size_MHz": 2.45, "highest_NQR_line_MHz": 1.23}, "Y": {"Vzz_1e21_V_per_m2": 1.61, "asymmetry": 0.88}, "Th": {"Vzz_1e21_V_per_m2": 11.3, "asymmetry": 0.0, "isotope": "229Th", "quadrupole_coupling_size_MHz": 846, "highest_NQR_line_MHz": 254}, "S1": {"Vzz_1e21_V_per_m2": -0.29, "asymmetry": 0.0, "isotope": "33S", "quadrupole_coupling_size_MHz": 0.49, "highest_NQR_line_MHz": 0.245}, "S2": {"Vzz_1e21_V_per_m2": -1.13, "asymmetry": 0.24, "isotope": "33S", "quadrupole_coupling_size_MHz": 1.9, "highest_NQR_line_MHz": 0.961}}}, "structure": {"cell": {"a": 8.088, "c": 21.84}, "sites": [["K", "3a", 0, 0, 0], ["K", "9e", 0.5, 0, 0], ["Y", "9d", 0.5, 0, 0.5], ["Th", "3b", 0, 0, 0.5], ["S", "6c", 0, 0, 0.2349], ["S", "18h", 0.165, 0.835, 0.097]], "relaxed_in": "r²SCAN+rVV10", "starting_structure": "a calculated one from the Alexandria database"}, "ground_state": {"method": "r²SCAN+rVV10", "program": "dft", "energy_above_hull_meV_per_atom": 25, "magnetic_order": "none"}, "notes_on_the_results": {"notes": ["At Y, Th, S1 and S2, a coarser mesh of k-points may change the gradient by up to a quarter, or by 0.04 × 10²¹ V/m² where it is small.", "Where the asymmetry is near 1, Vzz's sign and axis say little.", "The remaining notes are on the crystal's structure and ground state.", "The ground state's Fermi level lies about 0.4 eV above a gap of about 2.7 eV, with 1 electron between them for every 16 atoms."]}, "run_times": {"this_property": ["r²SCAN+rVV10 single point with electric field gradients, 2 runs (16 atoms): 17 s (6×6×6 k-mesh) and 19 s (448 k-points) on 16 vCPUs (Intel Xeon)."]}}